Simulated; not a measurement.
{"formula": "GdFe3(BO3)4", "space_group": "P3_121", "property": "magnetic ground state among collinear orders", "method": {"name": "r²SCAN+U (U = 2.5 eV on Fe)", "program": "dft", "known_error": "On oxides and halides with a U in our tests, it told rightly whether a magnet has a net moment or is an antiferromagnet in 158 of 184, missed measured ordered moments by 0.3 μB on average, and gave an order to 10 of 11 that really have none. Its competing phases and elements may have used any of our builds. Put on one zero, their energies agreed within 0.13 meV per atom in nine of ten, but about one magnetic run in fifty ended in another state."}, "notes": ["The moments are spins alone, and a site's is that within a sphere whose radius is about 0.4 of its atom's shortest bond.", "A label such as Fe1 counts that element's sites, in the structure's order.", "In our tests on oxides, the gap in r²SCAN with a U missed measured ones by 0.5 eV on average, and was about as often too wide as too narrow."], "caution": "Some of these results are doubtful; see the notes after them.", "values": {"magnetic_order": "antiferromagnetic", "kind_of_order_is_decided_in_this_method": true, "net_moment_μB_per_formula_unit": 0.0, "site_moments_μB": {"Gd": [6.9, -6.9], "Fe1": [4.03, -4.03], "Fe2": [4.03, -4.03], "O3": [0.06, -0.06], "O4": [0.06, -0.06], "O6": [0.06, -0.06]}, "list_of_orders": [{"order": "the ground state's order (spins opposed in all of the Fe1–Fe1 pairs at 3.17 Å, all of the Fe1–Fe2 pairs at 4.35 Å and none of the Fe2–Gd pairs at 3.70 Å)", "energy_meV_per_magnetic_atom": -16.2}, {"order": "spins opposed in all of the Fe1–Fe1 pairs at 3.17 Å, all of the Fe1–Fe2 pairs at 4.35 Å and all of the Fe2–Gd pairs at 3.70 Å", "energy_meV_per_magnetic_atom": -15.1}, {"order": "spins opposed in all of the Fe1–Fe1 pairs at 3.17 Å, none of the Fe1–Fe2 pairs at 4.35 Å and none of the Fe2–Gd pairs at 3.70 Å", "energy_meV_per_magnetic_atom": -13.2}, {"order": "parallel spins", "energy_meV_per_magnetic_atom": 0}, {"order": "Fe opposed to Gd (spins opposed in none of the Fe1–Fe1 pairs at 3.17 Å, none of the Fe1–Fe2 pairs at 4.35 Å and all of the Fe2–Gd pairs at 3.70 Å)", "energy_meV_per_magnetic_atom": 0.7}]}, "structure": {"cell": {"a": 9.562, "c": 7.599}, "sites": [["Gd", "3a", 0.3339, 0, "1/3"], ["Fe", "3a", 0.8837, 0, "1/3"], ["Fe", "6c", 0.2122, 0.6637, 0.9897], ["B", "3b", 0.3318, 0, "5/6"], ["B", "3b", 0.7784, 0, "5/6"], ["B", "6c", 0.1236, 0.6749, 0.4868], ["O", "3b", 0.1879, 0, "5/6"], ["O", "3b", 0.922, 0, "5/6"], ["O", "6c", 0.0101, 0.535, 0.8532], ["O", "6c", 0.1207, 0.8151, 0.5133], ["O", "6c", 0.1448, 0.4748, 0.1584], ["O", "6c", 0.1462, 0.7846, 0.147], ["O", "6c", 0.2745, 0.6921, 0.4642]], "relaxed_in": "r²SCAN+U (U = 2.5 eV on Fe)", "starting_structure": "a measured one from the Crystallography Open Database"}, "measured": ["The measured magnetic order of its Fe atoms is antiferromagnetic, by antiferromagnetic resonance, on a single crystal, at low temperature (quoted by Fausti et al., arXiv:cond-mat/0604615, 2006).", "A real order can be non-collinear, or repeat over a longer distance than any of the few arrangements that are calculated."], "ground_state": {"method": "r²SCAN+U", "program": "dft", "energy_above_hull_meV_per_atom": 9}, "notes_on_the_results": {"notes": ["By their coarse meshes of k-points, the list's energies can be several meV off.", "Fe spins are opposed in all of the Fe1–Fe1 pairs at 3.18 Å and in all of the Fe2–Fe2 pairs at 3.22 Å. Gd spins are opposed in all of the Gd–Gd pairs at 6.07 Å and in none at 7.49 Å.", "This is the lowest state found from 53 collinear starts. The list's distances and energies, per Gd or Fe atom, are from rougher runs with fewer k-points, on the structure relaxed from parallel spins. With the two compared states relaxed and with the full k-points, this state lies 16.8 meV per Gd or Fe atom below parallel spins. The list leaves out further states, from −12.8 up."]}}